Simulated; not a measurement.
{"property": "XPS core-level shifts at a defect", "host": "rutile TiO₂", "formula": "TiO2", "space_group": "P4_2/mnm", "defect": "Ir on a site of Ti", "symbol": "Ir_Ti(-1)", "charge": -1, "series": ["Core-level shifts of the host's atoms around a guest on a site of Ti in rutile TiO₂"], "method": "Every value is calculated by DFT, and not measured, in the plane-wave PAW program VASP 6.6.1. The cell has 144 sites, on a lattice from r²SCAN in our DFT code, with one mean-value k-point, a cutoff of 410 eV and the PAW files Ir, O and Ti_sv. The start is the lowest state of this charge in an earlier search of many sites, shapes and spins, in r²SCAN and HSE06. Its relaxation is in the meta-GGA r²SCAN, as a closed shell. That state's bonds, charges and core levels are used to choose at most three atoms, within 5.5 Å of the defect. On that structure, r²SCAN, the screened hybrid HSE06 and the GGA PBEsol give each one's binding energy as the difference of two total energies (ΔSCF), without and with a whole core hole. Its electron leaves the cell, the valence electrons relax, and the atoms and the other core electrons are held. The hole has no spin, and there is no spin–orbit coupling. Such an energy holds a constant of the PAW file, so only its shift is given, from a reference in the same supercell. Our own code aligns each cell with the perfect one by its far atoms' core levels, and takes out the potential of a charged defect's images, as Kumagai and Oba's point charges (Phys. Rev. B 89, 195205) in the crystal's calculated static permittivity. Bader charges are from critic2, with the smooth valence density summed in the whole density's basins, so they can differ from all-electron ones. The warm-ups start from neutral atoms' density, which in a charged cell draws a harmless warning from VASP's mixer (BRMIX).", "definitions": "A positive shift is to a higher binding energy. It's that between two peaks of one sample, with one Fermi level, in the limit of few defects. A defect that moves the Fermi level also moves all the peaks together, which isn't counted. A charged defect's own potential is counted, with no screening by free carriers or by a nearby defect of the other sign. The initial-state part is from the Kohn–Sham core level in the ground state, and the screening part is the rest, which is negative where the electrons screen the hole better than at the reference. The final state is the one that an SCF with a closed shell reached, and there are no satellites, widths or intensities. Few atoms lie beside a dilute defect, so a shift doesn't show that its peak could be seen. A small v is a vacancy.", "lab_check": "This method missed its lab check, whose mark was a mean miss of 25%. On 36 shifts of a host's atom with one or two known bonds changed, r²SCAN's mean miss was 0.63 eV, or 56% of the measured shifts' mean size (59% in HSE06 and 52% in PBEsol). Of the 34 that were measured at 0.3 eV or more, it gave 33 the right sign and 1 almost no shift, but it gave the smaller shift of Si–H in silicon the wrong sign. All are lines of O, C, Si, Ge or As, so no metal's line was checked, and none was measured at a lone defect in a bulk crystal. They are of the same bond at a surface, at an interface or in a film, where its strain, screening and charge differ. Our shift was too large in 13 of the 14 where our defect was charged (mostly O–H), and too small in 15 of the 22 where it was neutral. On 6 shifts between two forms of a guest, mostly in heavily doped or implanted samples, r²SCAN's mean miss was 2.55 eV (89%), with every sign right. Most of that miss is from two shifts in SiO₂ between forms of opposite charge, which it made about 2.5 times too large.", "known_error": "In our tests in r²SCAN, a cell about twice as large moved 35 shifts at 16 charged defects by a mean 0.02 eV (1.5% of their mean size) and at most 0.08, and 12 shifts at 6 neutral ones by a mean 0.04 eV (6%) and at most 0.15, at a deep defect in silicon. A cutoff of 600 eV with harder PAW files for the light elements moved 20 shifts by a mean 0.01 eV (0.7%). Like atoms' core levels in the perfect cells differ by up to 0.04 eV, and mostly by under 0.01, so a shift of under 0.1 eV means little. Searching 47 defects again, with three times the random moves, found a state that was over 0.1 eV lower at 5 of their 154 stable charges (3%), all in oxides.", "notes": ["Ir's own line isn't given, as this defect is the reference for Ir's other forms in this crystal."], "lines": [{"line": "O 1s", "atom": "O3", "which": "the O whose bonds the defect changes most, or one of several such, which is on or near a site of its own, 2.0 Å from the nearest part of the defect", "neighbours_in_r²SCAN": "2 Ti at 1.93 Å and 1 Ir at 2.00 Å", "Bader_charge_in_r²SCAN_e": -1.08, "against": "the line of O in the perfect crystal", "shift_eV": {"r²SCAN": 0.31, "HSE06": 0.21, "PBEsol": 0.42}, "agreement_between_methods": "The three methods agree on the sign. They span 0.21 eV, or 67% of their mean size.", "parts_in_r²SCAN_eV": {"initial_state": 0.36, "screening": -0.05}, "alignment_and_images_included_in_r²SCAN_eV": 0.02, "reference_sites_in_r²SCAN": [{"neighbours": "3 Ti at 1.95 to 1.98 Å", "Bader_charge_e": -1.17}]}, {"line": "Ti 2p", "atom": "Ti8", "which": "of the Ti at and around the defect, the one with the largest initial-state shift, which is on or near a site of its own, 2.9 Å from the nearest part of the defect", "neighbours_in_r²SCAN": "6 O at 1.90 to 2.00 Å", "Bader_charge_in_r²SCAN_e": 2.32, "against": "the line of Ti in the perfect crystal", "note": "With the hole the far atoms feel only part of the charge that they do of a hole in the perfect crystal (56% in r²SCAN and 53% in PBEsol). So some charge may have fallen towards that hole, or another final state may lie close by, and this shift is less sure.", "shift_eV": {"r²SCAN": -0.51, "HSE06": -0.49, "PBEsol": -0.46}, "agreement_between_methods": "The three methods agree on the sign. They span 0.05 eV, or 10% of their mean size.", "parts_in_r²SCAN_eV": {"initial_state": -0.17, "screening": -0.34}, "alignment_and_images_included_in_r²SCAN_eV": 0.02, "reference_sites_in_r²SCAN": [{"neighbours": "6 O at 1.95 to 1.98 Å", "Bader_charge_e": 2.34}]}], "structure_in_r²SCAN": {"shape": "One Ir lies on a 6-fold site of Ti, with 6 O at 2.00 to 2.04 Å.", "largest_force_eV_per_Å": 0.04, "triplet_above_the_closed_shell_at_this_structure_and_k_point_eV": 1.18, "nearest_and_most_shifted_atoms": {"columns": "atom, x, y and z (Å from the defect's middle), Bader charge (e), and initial-state shift (eV; O 1s and Ti 2p) from its own site in the perfect crystal, or for one of the defect's own atoms from its reference", "rows": ["Ir1 0.000 0.000 0.000 +1.54 –", "O2 1.418 1.417 0.000 -1.08 +0.36", "O3 -1.417 -1.417 0.002 -1.08 +0.36", "O4 -0.943 0.943 1.538 -1.07 +0.34", "O5 0.943 -0.944 1.537 -1.07 +0.34", "O6 -0.945 0.945 -1.535 -1.07 +0.34", "O7 0.944 -0.944 -1.536 -1.07 +0.34", "Ti8 0.001 0.005 -2.887 +2.32 -0.17", "Ti9 -0.001 -0.003 2.894 +2.32 -0.16", "O10 3.201 -1.404 0.003 -1.17 -0.01", "O11 -1.405 3.201 0.001 -1.17 -0.01", "O12 1.404 -3.202 0.001 -1.17 -0.01", "O13 -3.202 1.404 0.000 -1.17 -0.01", "O14 -1.401 -1.401 -2.948 -1.18 -0.02", "O15 1.402 1.402 -2.947 -1.18 -0.02", "O16 1.401 1.401 2.950 -1.18 -0.02"]}, "primitive_cell_Å": ["0.0000 0.0000 2.9532", "4.5962 0.0000 0.0000", "0.0000 4.5962 0.0000"], "supercell_matrix": [[3, 0, 2], [-3, 2, 0], [-3, 0, 2]], "nearest_image_Å": 12.8}, "run_times": ["r²SCAN relaxation in VASP, with core levels and a triplet's single point (144 atoms): 900 s on 16 vCPUs (AMD EPYC).", "r²SCAN relaxation of the perfect cell in VASP, with core levels and Bader charges (144 atoms): 364 s on 16 vCPUs (AMD EPYC).", "r²SCAN single point in VASP, and its Bader charges in critic2, 2 runs (144 atoms): 256 to 319 s each on 16 vCPUs (AMD EPYC, Intel Xeon).", "r²SCAN single points without a core hole and with each, in VASP, from a semilocal warm-up, 3 runs (144 atoms): 408 to 1,047 s each on 16 vCPUs (AMD EPYC, Intel Xeon).", "HSE06 single point without a core hole, in VASP, from a semilocal warm-up, 2 runs (144 atoms): 1,657 to 1,960 s each on 16 vCPUs (AMD EPYC).", "HSE06 single point with a core hole, in VASP, from a semilocal warm-up, 4 runs (144 atoms): 1,305 to 14,739 s each on 16 vCPUs (AMD EPYC, Intel Xeon).", "PBEsol single points without a core hole and with each, in VASP, from a semilocal warm-up, 3 runs (144 atoms): 265 to 899 s each on 16 vCPUs (AMD EPYC, Intel Xeon).", "PBEsol single point without a core hole, in VASP, from a semilocal warm-up (144 atoms): 177 s on 16 vCPUs (AMD EPYC)."]}